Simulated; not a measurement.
{"formula": "Y3MoO7", "space_group": "C222_1", "property": "pair of antisites", "of": {"defect": "Mo and Y on each other's sites", "charge": 0}, "method": {"name": "r²SCAN+U (U = 2.7 eV on Mo) supercell, relaxed in a fixed cell", "program": "dft", "known_error": "It wasn't checked against measurement; in our tests larger cells changed it by up to 0.52 eV, and may change it by more where the two atoms aren't neighbours or leave their sites."}, "notes": ["Only the neutral defect was calculated, though in a crystal with a gap a charged one may cost less.", "An element's sites are numbered in the order in which the structure lists them.", "The remaining notes are on the crystal's structure and ground state.", "The gap in r²SCAN+U may be too narrow, but a U on Mo or W can also open a gap in a crystal that is really a metal.", "r²SCAN+U can choose the wrong magnetic order, or give one to a crystal that really has none.", "A U can give moments to a compound with one d electron that really has none, as it does the metal SrVO₃, and VO₂, whose ions really pair."], "caution": "The crystal's structure or ground state is in some doubt; see the notes after the results.", "structure": {"cell": {"a": 7.446, "b": 10.436, "c": 7.406}, "sites": [["Y", "4a", 0.0251, 0, 0], ["Y", "8c", 0.2321, 0.2675, 0.7545], ["Mo", "4a", 0.5017, 0, 0], ["O", "4b", 0, 0.1306, 0.25], ["O", "4b", 0, 0.5727, 0.25], ["O", "4b", 0, 0.8631, 0.25], ["O", "8c", 0.1872, 0.375, 0.0354], ["O", "8c", 0.2026, 0.3782, 0.4736]], "relaxed_in": "r²SCAN+U (U = 2.7 eV on Mo)", "starting_structure": "a calculated one from the Alexandria database"}, "values": {"energy_to_exchange_two_nearby_atoms_eV": null}, "ground_state": {"method": "r²SCAN+U", "program": "dft", "energy_above_hull_meV_per_atom": 0, "magnetic_order": "ferromagnetic", "kind_of_order_is_decided_in_this_method": false}, "notes_on_the_results": {"notes": ["Its energy isn't settled. Of the 26 atoms over 5.1 Å away, it moves 1 by more than the 0.5 Å that is allowed. The largest such move is O's 0.62 Å, so the supercell may be too small for it, or the crystal unstable. The crystal itself has a lower form, into which the defect lets it relax. With both atoms back on their own sites, the supercell of 88 atoms relaxes to 6 meV per atom under the crystal, or 0.51 eV in all. There O has moved furthest, by 0.49 Å, and to within 0.1 Å the space group is Pna2_1. It changes how the orbitals are filled over 5.1 Å away, so the supercell has left the crystal's state. In a supercell of 88 atoms that repeats every 10.5 Å, the calculation gave 1.69 eV for the exchange of Mo–Y2 (3.48 Å). The swap is set against the supercell relaxed without it, which lies 0.51 eV under the undistorted crystal. A lone swap's energy in this crystal may be very different, so nothing here counts as a value. A learned potential (PET-OMat) finds the crystal itself ready to distort, as DFT does, so DFT started from the undistorted crystal. Other minima weren't looked for, and one may be lower.", "The remaining notes are on the crystal's structure and ground state.", "The magnetic order is undecided, since the lowest states are too close to rank with confidence.", "The gap depends on the order: in r²SCAN+U and on the same k-points, another state, with opposed spins and no net moment, has a gap that is 0.17 eV wider."]}, "run_times": {"this_property": ["The learned potential PET-OMat, relaxations of a supercell with an antisite pair (88 atoms, 6 defect positions): 46 s on 16 vCPUs (Intel Xeon).", "r²SCAN+U relaxation in a fixed cell, 7 runs (88 atoms, 9 k-points, spin-polarised): from 4.8 min (17 steps) to 10 min (33 steps) on 16 vCPUs (AMD EPYC), summing to 47 min.", "r²SCAN+U single point, 9 runs (88 atoms, spin-polarised): from 67 s (9 k-points) to 2.3 min (16 k-points) on 16 vCPUs (AMD EPYC), summing to 13 min.", "r²SCAN+U single point, 2 runs (22 atoms, spin-polarised): 22 s (36 k-points) and 31 s (64 k-points) on 4 vCPUs (AMD EPYC).", "Together these used 16 vCPU-hours.", "Its runs, timed or not, include those on the perfect crystal."]}}